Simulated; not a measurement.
{"molecule": "AlF", "what": "The cross section and rate for the ionisation of aluminium monofluoride by electrons, with its polarisability, in the gas", "formula": "AlF", "about": "Each species is calculated as one molecule in vacuum, in its lowest form found. Molecules are chosen to fill series, and some have never been made.", "series": ["The ions of MF, in the gas", "The ions of AlX, in the gas", "The ions of AlHₙF, in the gas", "The ions of AlMeₙF, in the gas", "The ions of AlFₙ, in the gas", "The ions of AlFClₙ, in the gas", "The ions of AlFBrₙ, in the gas", "The ions of AlFIₙ, in the gas", "The ions of AlF(NH2)ₙ, in the gas", "The ions of AlF(OH)ₙ, in the gas"], "method": {"structure": "The lowest form found of the neutral, a singlet, from starts that the learned potential OrbMol-v2 proposed. It was relaxed in ωB97X-D3(BJ), in PySCF.", "cross_section": "The binary-encounter-Bethe (BEB) model of Kim and Rudd (Phys. Rev. A 50, 3954), a formula with no fitted constant, on the binding and kinetic energies of Hartree–Fock orbitals from PySCF 2.15.1. Those are in def2-TZVP. The level with the largest share (95%) of the orbital that ωB97X-D3(BJ)'s ion lacks is moved to ωB97M-V's vertical ionisation energy, as is any that lies above that, and the others keep Hartree–Fock's energies, which are often too deep. The rates depend strongly on those levels, so they're rougher than the peak. It's the total over all the ions that a collision gives, but leaves out excitation followed by autoionisation. Orbitals of like energies are listed together. Atoms beyond Ne have that basis uncontracted, and SBKJC core potentials, after Huo and Kim (Chem. Phys. Lett. 319, 576). Ionisation from those cores is left out.", "on_G₀W₀'s_levels": "The same sum, on ωB97X-D3(BJ)'s orbitals in that basis, with their binding energies from PySCF's G₀W₀ (density-fitted, by analytic continuation), and with no level moved. Each estimates a band of the photoelectron spectrum, without spin–orbit coupling, though beyond about 20 eV a real band often breaks up into satellites. Levels that DFT puts deeper than 40 eV only keep DFT's energies, and are marked so. A level's make-up is Löwdin's, in the free atoms' orbitals.", "dipole_and_polarisability": "ωB97M-V without its VV10 term, in PySCF, with all electrons in x2c-TZVPPall and diffuse functions. The polarisability is the electronic part alone, from the dipole in small static fields."}, "checks_against_measurements": ["On 13 measured peak cross sections of main-group molecules (etchants, CO2 and halides of Si, Ga, Ge and Sn), BEB on Hartree–Fock's levels is off by a mean of 1.54 Å² (20.6%), and it misses the limits that were set beforehand (20% in values, 50% in their differences, and 85% of those with the right sign). Its mean signed error is -9.8%, and its largest is 3.71 Å². Its differences between related molecules are 38% off, and 10 of the 11 that are clearly not zero have the right sign. On those 13, BEB on G₀W₀'s levels is off by 22.7%, and misses the limits too. On 7 more (alcohols, oxides of nitrogen and C2H2), which are too few to judge, the two are off by 12.5% and 20.6%, or 16.1% and 19.5% with a rough value for SiMe4.", "The rates, and the cross sections away from the peak, aren't checked.", "On 240 measured photoelectron bands up to 20 eV, of 50 small closed-shell molecules with no metal (matched in order), G₀W₀ is off by a mean of 0.24 eV (1.6%) and at most 1.0 eV, which passes the limit of 3% that was set beforehand. On 58 measured first bands of closed shells, many with heavy atoms, G₀W₀ is off by a mean of 0.15 eV (1.3%) and at most 0.5 eV, which passes the limit of 3% that was set beforehand. Radicals' aren't checked.", "On 16 measured polarisabilities (of hydrides, halides, three metallocenes and OsO4), ωB97M-V is off by a mean of 0.31 Å³ (3.6%), which passes the limit of 6% that was set beforehand, as do its trends. It had no case like this one, so this counts as unchecked."], "vertical_ionisation_energy_eV": {"ωB97M-V": 9.81, "PBE0-D3(BJ)": 9.65, "r²SCAN-D4": 9.47, "B2GP-PLYP-D3(BJ)": 9.63, "CCSD(T)": 9.73}, "Hartree–Fock_orbitals_[binding_eV,kinetic_eV,electrons]": [[9.2, 11.0, 2, "moved to the ionisation energy"], [16.6, 79.3, 4], [18.2, 76.3, 2], [41.6, 104.1, 2], [714.1, 1013.4, 2]], "BEB_cross_section_Å²": {"10 eV": 0.0432, "12 eV": 0.508, "15 eV": 1.11, "20 eV": 1.96, "30 eV": 3.1, "50 eV": 3.84, "70 eV": 3.94, "100 eV": 3.78, "200 eV": 3.01, "500 eV": 1.8, "1000 eV": 1.1}, "its_peak": {"eV": 67, "Å²": 3.94}, "BEB_rate_coefficient_for_Maxwellian_electrons_m³_per_s": {"kT = 2 eV": {"value": 2.1e-16, "with_the_methods'_highest_and_lowest_ionisation_energies": [2.1e-16, 2.7e-16]}, "kT = 3 eV": {"value": 1.4e-15, "with_the_methods'_highest_and_lowest_ionisation_energies": [1.4e-15, 1.7e-15]}, "kT = 5 eV": {"value": 7.7e-15, "with_the_methods'_highest_and_lowest_ionisation_energies": [7.7e-15, 8.7e-15]}, "kT = 10 eV": {"value": 3.3e-14, "with_the_methods'_highest_and_lowest_ionisation_energies": [3.3e-14, 3.6e-14]}}, "on_G₀W₀'s_levels": {"G₀W₀_levels_[binding_eV,kinetic_eV,electrons,make-up]": [[9.7, 14.7, 2, "79% Al 3s"], [14.7, 79.4, 4, "95% F 2p"], [16.3, 74.5, 2, "88% F 2p"], [35.7, 104.9, 2, "90% F 2s"], [672.6, 1012.9, 2, "100% F 1s", "DFT's"]], "BEB_cross_section_Å²": {"10 eV": 0.0639, "12 eV": 0.495, "15 eV": 1.07, "20 eV": 2.09, "30 eV": 3.32, "50 eV": 4.16, "70 eV": 4.3, "100 eV": 4.14, "200 eV": 3.31, "500 eV": 1.98, "1000 eV": 1.22}, "its_peak": {"eV": 69, "Å²": 4.3}, "BEB_rate_coefficient_for_Maxwellian_electrons_m³_per_s": {"kT = 2 eV": 2.1e-16, "kT = 3 eV": 1.5e-15, "kT = 5 eV": 8e-15, "kT = 10 eV": 3.5e-14}, "agreement": "Its first level, at 9.69 eV, is 1% below ωB97M-V's vertical ionisation energy. Its peak is 9% above that on Hartree–Fock's levels, and its rate at kT = 3 eV is 1% above theirs."}, "in_ωB97M-V": {"dipole_moment_D": 1.66, "mean_polarisability_Å³": 5.71}, "atoms_in_ωB97X-D3(BJ)_Å": "Al 0.000 0.000 0.000; F -0.213 -1.472 0.759", "run_times": ["ωB97X-D3(BJ) relaxations of a neutral species, with its vibrations, and its single points in four functionals and with spin–orbit coupling, and its ions at that structure, its Hartree–Fock orbitals and its dipole in small fields, in PySCF (2 atoms): 31 s on 4 vCPUs (AMD EPYC).", "ωB97X-D3(BJ) single points of a neutral and its cation, with the neutral's Hartree–Fock orbitals and G0W0 levels, in PySCF (2 atoms): 13 s on 4 vCPUs (Intel Xeon)."]}